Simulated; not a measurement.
{"reaction": "[Co(H₂O)₆]²⁺ + CH₂N₅⁻ ⇌ [Co(CH₂N₅)(H₂O)₅]⁺ + H₂O", "what": "Binding of CH₂N₅⁻, to give Co(II) with 1 × 5-aminotetrazolate, at a net charge of +1", "ligand": {"name": "5-aminotetrazolate", "as_a_neutral_molecule": "CH₃N₅", "SMILES_without_its_movable_protons,_and_with_its_donors_numbered": "Nc1[n-:1][n:2][n:3][n:4]1"}, "about": "An equilibrium in water at 25 °C and infinite dilution, of the sort that decides what wet etches, cleans and polishes dissolve and keep in solution. A complex here has one central atom, and is given in its lowest form found, with whatever number of bound waters that has. Ions and ligands are crossed to fill series, so many of these species would really precipitate, polymerise or react further, or form too slowly to be seen, and none of that is considered.", "series": ["Binding of CH₂N₅⁻, to give M(II) with 1 × 5-aminotetrazolate, at a net charge of +1", "Binding of L, with a charge of −1, to give Co(II) with 1 × L, at a net charge of +1", "Binding of CH₂N₅⁻, to give Co(II) with n × 5-aminotetrazolate, at a net charge of +2 − n"], "method": {"solvent": "There are two models of the water, both inside a continuum. The fuller one gives each solute 12 explicit outer waters, beyond any that are bound to its centre. The other has no outer waters. The continuum has no hydrogen bonds, and hydrates small or highly charged ions too weakly, so without outer waters a reaction that neutralises charge is often too favourable by many powers of ten.", "structures": "The learned potential OrbMol-v2, with a cheap continuum and corrections from DFT, searched the number of bound waters, the donors, the protons' places, the shape and the conformation. The lowest forms were then relaxed in B3LYP-D4 by PySCF, in C-PCM water with SMD's radii, with def2-SVP on H to F, def2-TZVP on heavier atoms (less the main groups' f functions), and diffuse functions on N, chalcogens and halogens. They were ranked by their free energy in ωB97M-V, the main method, less 8 kJ/mol for each bound water, which is our estimate of its gain from outer waters. The lowest was given outer waters, as were any close second and any likely form with one or two more bound waters, which may last only among outer ones. The lowest of those was then taken, by that method and the potential's vibrations, or by DFT's own where those were in doubt. It's used in every method. The model with no outer waters uses the form from which that cluster was begun, which needn't be its own lowest. Except under its clusters, a species is described below as it is with no outer waters.", "outer_waters": "The learned potential searched about 250 arrangements of the outer waters on that form, and B3LYP-D4 relaxed the whole of the likeliest cluster in which the solute keeps its protons and ligands. Its vibrations are from one-sided differences of DFT's forces, less the potential's estimate of their anharmonic error. A solute X has the chemical potential of X(H₂O)₁₂, less that of (H₂O)₁₂ at a twelfth of the liquid's concentration. One minimum so stands for the liquid's many arrangements. Bound waters may come off as it relaxes, which leaves more than 12 outer ones, and those further ones are subtracted at water's own chemical potential. The solute's conformation isn't searched again among the waters, so it may keep an inner hydrogen bond that they would really open. A free ligand, or an ion with only water's ligands, usually has the mean of two or three independent searches. Any CCSD(T) value with outer waters is ωB97M-V's, plus what CCSD(T) changes in the reaction without them, in which each proton is for this counted as H₃O⁺ less H₂O. There is none if a species has another form among the waters.", "free_energies": "All methods share the terms for nuclear motion: a rigid rotor with B3LYP-D4's unscaled harmonic vibrations, from differences of its forces, with Grimme's free-rotor entropy for modes under about 100 cm⁻¹. Small imaginary wavenumbers, which waters' nearly free turns often give, count as real. The terms include the spin's multiplicity and the symmetry number, which for a complex and its clusters is that of its donors on the nearest ideal polyhedron, halved if it's chiral and its ligand isn't. A linear complex has the whole molecule's, if that is larger. Other forms, conformers and orbital degeneracy aren't counted. Solutes are at 1 mol/L, and water is the pure liquid.", "energies": "Final energies are single points by PySCF, in the def2-TZVPD basis with density fitting, in SMD's continuum of water at 25 °C, with SMD18's radii for Br and I and at least 2 Å for each metal. Elements past Kr have def2's scalar-relativistic core potentials, and there is no other relativity, no spin–orbit coupling and no counterpoise correction. The second continuum is C-PCM, with 1.2 times the van der Waals radii (1.32 Å for H, and at least 2.4 Å for metals) and no surface tensions. The values in a vacuum are on the same structures. There most ions with two or more negative charges don't bind their last electrons, which only the basis holds in. Open shells are unrestricted. Several fillings of the centre's open shell were tried where its levels lie close.", "water": "With outer waters, a water molecule's chemical potential is the step from (H₂O)₁₂ to (H₂O)₁₃, by the means of about 16 searches of each. Without them, it's that of one molecule in the continuum, at 55.34 mol/L.", "properties": "Charges, spins and Wiberg's bond orders are of ωB97M-V's orbitals in SMD, in intrinsic atomic orbitals that are built on the free atoms' Hartree–Fock orbitals. The frontier levels are that calculation's too, where the lowest empty one is often a diffuse state, and the dipole is about the centre of mass.", "tests": "Of 464 species that were searched again with twice the starts, 13 came out over 14 kJ/mol lower with outer waters, which is 2.5 powers of ten in a constant, and 13 as much higher. The largest fall was 25 kJ/mol. Of 925 searches of outer waters on ions that had several, 1 ended over 25 kJ/mol above their middle one, or the lower of two. Such a stray is left out, but wouldn't be noticed in a complex with a ligand, which nearly always has only one. In 189 reactions with no outer waters, ωB97M-V/def2-QZVPPD was 2.9 kJ/mol from the main method on average (4.2% of their free energies' mean size). In 189 reactions with no outer waters, ωB97M-V by Psi4 was 0.9 kJ/mol from the main method on average (1.3% of their free energies' mean size).", "runs": "The runs below include those on rival forms, whose warnings needn't apply to the forms that are used."}, "free_energy's_parts_kJ_per_mol": {"ωB97M-V energy in a vacuum": -838.2, "ωB97M-V SMD solvation": 777.1, "B3LYP-D4 nuclear motion, with spin and symmetry": 31.1, "total with no outer waters": -30.0, "ωB97M-V change to the model with outer waters": -5.5, "total with 12 outer waters": -35.5}, "species": [{"species": "[Co(H₂O)₆]²⁺", "spin": "quartet", "spins_tried": ["quartet"], "ωB97M-V_⟨S²⟩": 3.754, "coordination_number": 6, "shape": "octahedral", "bonds_to_the_centre": [{"donor": "H₂O", "B3LYP-D4_lengths_Å": [2.112, 2.113, 2.113, 2.126, 2.126, 2.126], "ωB97M-V_bond_orders": [0.16, 0.16, 0.16, 0.16, 0.16, 0.16]}], "ωB97M-V_charges_e": {"Co": 1.44, "H₂O, on average": 0.09}, "ωB97M-V_spin_on_the_centre": 2.8, "most_positive_proton": {"on": "O", "ωB97M-V_charge_e": 0.436, "B3LYP-D4_bond_length_Å": 0.971}, "ωB97M-V_levels_eV": {"highest filled": -10.672, "lowest empty": 0.311}, "ωB97M-V_dipole_D": 8.37, "ωB97M-V_SMD_solvation_energy_kJ_per_mol": -928.8, "B3LYP-D4_zero_point_energy_kJ_per_mol": 384.8, "B3LYP-D4_symmetric_stretch_of_the_bonds_to_the_centre_cm⁻¹": 346, "symmetry_number": 24, "searched": {"relaxations by the learned potential": 396, "constitutions ranked by DFT": 13, "forms that DFT began to relax": 12}, "other_forms": [{"form": "[Co(H₂O)₅]²⁺", "spin": "quartet", "shape": "trigonal bipyramidal", "donors": {"H₂O": 5}}], "its_clusters_with_outer_waters": [{"hydrogen_bonds_given_to_the_outer_waters": 12, "hydrogen_bonds_taken_from_them": 6, "ωB97M-V_charge_on_them_e": 0.52, "B3LYP-D4_bonds_to_the_centre_Å": {"H₂O": [2.138, 2.142, 2.143, 2.153, 2.156, 2.156]}, "ωB97M-V_chemical_potential_less_that_with_no_outer_waters_kJ_per_mol": -12.3}, {"hydrogen_bonds_given_to_the_outer_waters": 12, "hydrogen_bonds_taken_from_them": 3, "ωB97M-V_charge_on_them_e": 0.63, "B3LYP-D4_bonds_to_the_centre_Å": {"H₂O": [2.072, 2.134, 2.137, 2.148, 2.15, 2.172]}, "ωB97M-V_chemical_potential_less_that_with_no_outer_waters_kJ_per_mol": -23.4}, {"hydrogen_bonds_given_to_the_outer_waters": 12, "hydrogen_bonds_taken_from_them": 4, "ωB97M-V_charge_on_them_e": 0.59, "B3LYP-D4_bonds_to_the_centre_Å": {"H₂O": [2.073, 2.13, 2.151, 2.156, 2.162, 2.167]}, "ωB97M-V_chemical_potential_less_that_with_no_outer_waters_kJ_per_mol": -14.9}]}, {"species": "CH₂N₅⁻", "spin": "singlet", "most_positive_proton": {"on": "N", "ωB97M-V_charge_e": 0.323, "B3LYP-D4_bond_length_Å": 1.018}, "ωB97M-V_most_negative_donor's_charge_e": -0.46, "ωB97M-V_levels_eV": {"highest filled": -8.246, "lowest empty": 1.527}, "ωB97M-V_dipole_D": 6.86, "ωB97M-V_SMD_solvation_energy_kJ_per_mol": -283.6, "B3LYP-D4_zero_point_energy_kJ_per_mol": 131.9, "symmetry_number": 1, "searched": {"relaxations by the learned potential": 176, "constitutions ranked by DFT": 1, "forms that DFT began to relax": 3}, "its_clusters_with_outer_waters": [{"hydrogen_bonds_given_to_the_outer_waters": 1, "hydrogen_bonds_taken_from_them": 5, "ωB97M-V_charge_on_them_e": -0.41, "ωB97M-V_chemical_potential_less_that_with_no_outer_waters_kJ_per_mol": 4.0}, {"hydrogen_bonds_given_to_the_outer_waters": 1, "hydrogen_bonds_taken_from_them": 6, "ωB97M-V_charge_on_them_e": -0.39, "ωB97M-V_chemical_potential_less_that_with_no_outer_waters_kJ_per_mol": 0.6}, {"hydrogen_bonds_given_to_the_outer_waters": 2, "hydrogen_bonds_taken_from_them": 6, "ωB97M-V_charge_on_them_e": -0.38, "ωB97M-V_chemical_potential_less_that_with_no_outer_waters_kJ_per_mol": 3.7}]}, {"species": "[Co(CH₂N₅)(H₂O)₅]⁺", "spin": "quartet", "spins_tried": ["quartet"], "ωB97M-V_⟨S²⟩": 3.755, "coordination_number": 6, "shape": "octahedral", "opposite_each_other": ["H₂O and H₂O", "H₂O and H₂O", "H₂O and ring N (like atom 1) of CH₂N₅"], "bonds_to_the_centre": [{"donor": "ring N (like atom 1) of CH₂N₅", "B3LYP-D4_lengths_Å": [2.071], "ωB97M-V_bond_orders": [0.23]}, {"donor": "H₂O", "B3LYP-D4_lengths_Å": [2.128, 2.139, 2.141, 2.141, 2.164], "ωB97M-V_bond_orders": [0.15, 0.16, 0.15, 0.15, 0.15]}], "ωB97M-V_charges_e": {"Co": 1.41, "CH₂N₅": -0.75, "H₂O, on average": 0.07}, "ωB97M-V_spin_on_the_centre": 2.79, "most_positive_proton": {"on": "O", "ωB97M-V_charge_e": 0.435, "B3LYP-D4_bond_length_Å": 0.971}, "ωB97M-V_levels_eV": {"highest filled": -9.35, "lowest empty": 0.487}, "ωB97M-V_dipole_D": 19.03, "ωB97M-V_SMD_solvation_energy_kJ_per_mol": -404.5, "B3LYP-D4_zero_point_energy_kJ_per_mol": 464.7, "symmetry_number": 4, "searched": {"relaxations by the learned potential": 880, "constitutions ranked by DFT": 121, "forms that DFT began to relax": 25}, "other_forms": [{"form": "[Co(CH₂N₅)(H₂O)₅]⁺", "spin": "quartet", "shape": "octahedral", "donors": {"ring N (like atom 2) of CH₂N₅": 1, "H₂O": 5}}, {"form": "[Co(CH₂N₅)(H₂O)₄]⁺", "spin": "quartet", "shape": "trigonal bipyramidal", "donors": {"ring N (like atom 1) of CH₂N₅": 1, "H₂O": 4}}], "B3LYP-D4_harmonic_wavenumbers_cm⁻¹": "31 48 78 92 96 115 118 133 138 142 152 163 165 175 192 208 238 262 288 297 305 311 317 334 372 404 412 413 457 508 536 557 569 584 701 720 737 746 844 861 1056 1135 1151 1163 1193 1306 1474 1545 1580 1582 1585 1588 1598 1603 3348 3494 3552 3586 3749 3751 3752 3798 3799 3825 3828 3829", "B3LYP-D4_atoms_Å": "Co 0.000 0.000 0.000; N -3.100 -1.487 0.706; C -2.235 -1.277 1.779; N -1.077 -0.611 1.660; N -0.518 -0.634 2.883; N -1.292 -1.302 3.687; N -2.387 -1.722 3.028; H -3.519 -0.615 0.372; H -3.847 -2.141 0.942; O 1.138 0.665 -1.671; O 1.177 1.090 1.452; O -1.194 -1.170 -1.334; O -1.368 1.621 -0.289; O 1.402 -1.610 0.163; H 0.663 1.208 -2.320; H 1.946 1.161 -1.460; H 0.929 0.660 2.299; H 2.139 0.987 1.376; H -0.739 -1.940 -1.712; H -1.944 -1.530 -0.797; H -1.210 2.183 -1.066; H -1.447 2.231 0.462; H 2.036 -1.684 -0.568; H 1.937 -1.609 0.973", "forms_compared_with_outer_waters": {"about": "Each is from its own search, and as DFT left it. Their free energies are by ωB97M-V and the learned potential's vibrations, and are unsure by about 10 kJ/mol. ", "forms": [{"form": "[Co(CH₂N₅)(H₂O)₅]⁺", "spin": "quartet", "shape": "octahedral", "donors": {"ring N (like atom 1) of CH₂N₅": 1, "H₂O": 5}, "free_energy_kJ_per_mol": 0}, {"form": "[Co(CH₂N₅)(H₂O)₅]⁺", "spin": "quartet", "shape": "octahedral", "donors": {"ring N (like atom 2) of CH₂N₅": 1, "H₂O": 5}, "free_energy_kJ_per_mol": 10}]}, "its_clusters_with_outer_waters": [{"hydrogen_bonds_given_to_the_outer_waters": 9, "hydrogen_bonds_taken_from_them": 6, "ωB97M-V_charge_on_them_e": 0.26, "B3LYP-D4_bonds_to_the_centre_Å": {"ring N (like atom 1) of CH₂N₅": [2.098], "H₂O": [2.085, 2.136, 2.158, 2.178, 2.201]}, "ωB97M-V_chemical_potential_less_that_with_no_outer_waters_kJ_per_mol": -28.7}], "the_first_cluster's_B3LYP-D4_atoms_Å": "Co 0.000 0.000 0.000; N -3.043 -1.509 0.760; C -1.978 -1.862 1.552; N -0.718 -1.431 1.355; N 0.017 -2.037 2.299; N -0.745 -2.795 3.023; N -2.014 -2.711 2.586; H -3.034 -0.517 0.509; H -3.944 -1.820 1.117; O 0.705 1.438 -1.447; O 1.059 1.016 1.481; O -1.167 -0.905 -1.632; O -1.790 1.084 0.428; O 1.759 -1.187 -0.489; H 0.039 1.583 -2.155; H 0.918 2.334 -1.057; H 0.921 0.864 2.443; H 1.988 1.303 1.328; H -0.631 -1.649 -2.022; H -1.967 -1.323 -1.265; H -2.013 1.842 -0.163; H -1.781 1.456 1.345; H 2.427 -0.648 -0.974; H 2.211 -1.489 0.342; O -1.605 2.214 2.891; H -2.392 2.315 3.446; H -0.946 1.713 3.433; O 1.471 3.750 -0.337; H 0.734 3.944 0.291; H 2.193 3.357 0.191; O -0.857 4.254 1.048; H -1.387 3.971 0.277; H -1.074 3.599 1.746; O -4.136 -4.074 3.748; H -4.453 -3.510 4.468; H -3.377 -3.570 3.347; O -2.310 3.214 -1.234; H -3.250 3.432 -1.322; H -2.082 2.689 -2.036; O 3.474 2.001 0.696; H 4.314 1.998 1.179; H 3.643 1.544 -0.159; O -1.462 1.405 -3.124; H -1.525 0.489 -2.768; H -1.478 1.333 -4.089; O 0.550 -2.848 -2.317; H 0.989 -2.795 -3.180; H 1.158 -2.396 -1.685; O 3.299 0.692 -1.733; H 2.407 1.065 -1.923; H 3.785 0.676 -2.571; O 2.733 -1.964 1.920; H 1.782 -1.982 2.218; H 3.121 -1.192 2.359; O 0.399 0.815 4.140; H 0.916 1.371 4.743; H 0.203 -0.016 4.644; O -0.200 -1.488 5.517; H 0.551 -1.839 6.021; H -0.354 -2.144 4.802"}], "run_times": ["a search by a learned potential (OrbMol-v2, with a cheap continuum), with single points by B3LYP-D4 in C-PCM water in PySCF, 4 runs (3 to 22 atoms): 18 to 286 s each on 8 vCPUs (AMD EPYC).", "relaxation of the likeliest forms by B3LYP-D4 in C-PCM water, in PySCF, 2 runs (22 atoms): 819 to 1,046 s each on 8 vCPUs (AMD EPYC, Intel Xeon).", "a search by a learned potential (OrbMol-v2, with a cheap continuum), with single points and forces by B3LYP-D4 in C-PCM water in PySCF (22 atoms): 264 s on 8 vCPUs (AMD EPYC).", "relaxation of the likeliest forms by B3LYP-D4 in C-PCM water, in PySCF, 2 runs (3 to 8 atoms): 17 to 67 s each on 4 vCPUs (AMD EPYC).", "vibrations by B3LYP-D4 in C-PCM water, in PySCF, 2 runs (3 to 8 atoms): 5 to 66 s each on 4 vCPUs (AMD EPYC).", "def2-TZVPD single points in PySCF, in four functionals in SMD water, and in ωB97M-V also in C-PCM and a vacuum, 15 runs (3 to 24 atoms): 11 to 1,579 s each on 4 vCPUs (AMD EPYC, Intel Xeon).", "vibrations by B3LYP-D4 in C-PCM water, in PySCF, 5 runs (16 to 24 atoms): 251 to 1,244 s each on 16 vCPUs (AMD EPYC, Intel Xeon).", "a search of outer waters by a learned potential (OrbMol-v2, with a cheap continuum), 8 runs (44 to 60 atoms): 732 to 1,492 s each on 32 vCPUs (AMD EPYC).", "relaxation with outer waters by B3LYP-D4 in C-PCM water, in PySCF, 6 runs (44 to 55 atoms): 413 to 1,806 s each on 16 vCPUs (AMD EPYC, Intel Xeon).", "vibrations with outer waters by B3LYP-D4 in C-PCM water, in PySCF, 17 runs (44 to 60 atoms): 1,327 to 2,339 s each on 32 vCPUs (AMD EPYC, Intel Xeon).", "def2-TZVPD single points in PySCF, in three functionals in SMD water, 6 runs (44 to 55 atoms): 691 to 1,709 s each on 16 vCPUs (AMD EPYC, Intel Xeon).", "a search by a learned potential (OrbMol-v2, with a cheap continuum), with single points by B3LYP-D4 in C-PCM water in PySCF, 2 runs (24 to 27 atoms): 1,176 to 1,350 s each on 16 vCPUs (AMD EPYC).", "relaxation of the likeliest forms by B3LYP-D4 in C-PCM water, in PySCF, 4 runs (24 to 27 atoms): 1,050 to 3,541 s each on 16 vCPUs (AMD EPYC, Intel Xeon).", "a search by a learned potential (OrbMol-v2, with a cheap continuum), with single points and forces by B3LYP-D4 in C-PCM water in PySCF, 2 runs (24 to 27 atoms): 1,103 to 1,251 s each on 16 vCPUs (Intel Xeon).", "relaxation with outer waters by B3LYP-D4 in C-PCM water, in PySCF, 2 runs (60 atoms): 1,260 to 2,189 s each on 32 vCPUs (AMD EPYC).", "def2-TZVPD single points in PySCF, in three functionals in SMD water, 2 runs (60 atoms): 1,256 to 1,421 s each on 32 vCPUs (Intel Xeon)."]}